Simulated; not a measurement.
{"material": "CoAl on 4H-SiC(0001)", "family": "contacts to silicon carbide", "design": {"semiconductor": "4H-SiC", "face": "(0001)", "contact": "CoAl"}, "name": "CoAl on 4H-SiC(0001)", "semiconductor": "4H-SiC", "semiconductor_face": "(0001)", "contact": "CoAl", "contact_structure": "CsCl type", "contact_space_group": "Pm-3m", "spin": "none, so any magnetic order is left out", "terminating_element": null, "segregated_element": null, "method": "Periodic cells of alternating semiconductor and contact, each with two interfaces and its own orientation of the contact, which takes the strain. The learned potential PET-MAD chose each cell's endings and arrangement. Our DFT code then relaxed all but the semiconductor's middle in r²SCAN (PAW, 480 eV). A barrier joins r²SCAN's Fermi level to the bulk's HSE06 band edges through the electrostatic potential in that middle, with spin–orbit coupling in the valence edge. It is the named face's, and the interface energy is the mean of that face's and the opposite one's. The interface energy is against the bulk semiconductor and the strained contact, whose strain energy is the learned potential's, at the chemical potentials given, which are in the middle of any range that is left free, and against the pure element for any added atoms. That with no reservoir has each cell at the potentials that favour it least, of those that the two crystals allow. A relaxation has settled once its forces are under 0.12 eV/Å and the next step promises under 0.03 eV, or once they are under 0.35 eV/Å and two steps have gained under 0.03 eV.", "check_against_measurements": {"summary": "This method failed its comparison with measurements on such contacts. Against 8 published barriers of cleanly laid or reacted contacts on bare 6H-SiC, it was 0.39 eV off (root mean square), and 0.18 eV too high on average. Seven more, on oxygen-covered 3C-SiC, were 0.71 eV too low. Over all 15, the difference between two contacts was 0.51 eV off, which is worse than the 0.41 eV of predicting none, and had the right sign in only 12 of 23 pairs that differ by 0.2 eV or more. Most compounds, and interface energies, are unchecked. The calculated gaps are 0.11 to 0.14 eV under the measured ones in Hara's thesis (Kyoto University). So these values are this method's, and aren't known to be a real contact's.", "properties": {}}, "notes": ["on this polar face the barrier is rough, as the potential's slope in the semiconductor's middle is followed in a straight line to the face", "every interface is clean and at 0 K; the search lets the outer 3 to 4 Å of each crystal mix, which for a reactive metal can take up most or all of the contact, as that may be only 11 Å thick", "the search is short and can miss the lowest arrangement, and the barriers have no image lowering or band bending", "the k-mesh is shifted to leave out the zone's centre, so states at a band's very edge aren't sampled; a negative barrier means that the Fermi level lies in the band, and its size is rough", "VASP supplied the band edges' small steps from the k-mesh to the true extrema, and the spin–orbit shift", "the search could add or remove outer atoms, so the element that meets the contact needn't be the one that usually ends this face"], "electron_barrier_eV": 1.51, "hole_barrier_eV": 1.63, "hse06_band_gap_eV": 3.14, "interface_energy_J_per_m2": 1.64, "interface_energy_with_no_reservoir_J_per_m2": 2.09, "values_are": "means over the cells", "cells_without_a_result": 0, "barrier_standard_error_eV": 0.25, "barrier_standard_error_is": "from these cells' scatter", "chemical_potentials_against_the_elements_eV": {"Si": -0.36, "C": -0.36, "Co": -0.54, "Al": -0.54}, "cells": [{"contact_face": "(100)", "contact_strains_percent": [-2.0, -5.7], "area_angstrom2": 73.7, "formula": "C81Al50Co51Si90", "electron_barrier_eV": 1.68, "hole_barrier_eV": 1.46, "interface_energy_J_per_m2": 1.54, "rough_electron_barrier_at_the_opposite_face_eV": 1.15, "k_mesh": [6, 2, 1], "largest_force_eV_per_angstrom": 0.104, "relaxation_settled": true, "thickest_mixed_layer_angstrom": 0.0, "contact_atoms": 101, "contact_atoms_over_3.6_angstrom_from_the_semiconductors": 71, "structure_from_the_learned_potential": {"lattice_angstrom": [[0.0, 5.327, 0.0], [-13.841, -2.664, 0.0], [0.161, -1.126, 39.887]], "species": ["Co", "Co", "Co", "Co", "Co", "Co", "Co", "Co", "Co", "Co", "Al", "Al", "Al", "Al", "Al", "Al", "Al", "Al", "Al", "Al", "Co", "Co", "Co", "Co", "Co", "Co", "Co", "Co", "Co", "Co", "Si", "Si", "Si", "Si", "Si", "Si", "Si", "Si", "Si", "C", "C", "C", "C", "C", "C", "C", "C", "C", "Si", "Si", "Si", "Si", "Si", "Si", "Si", "Si", "Si", "C", "C", "C", "C", "C", "C", "C", "C", "C", "Si", "Si", "Si", "Si", "Si", "Si", "Si", "Si", "Si", "C", "C", "C", "C", "C", "C", "C", "C", "C", "Si", "Si", "Si", "Si", "Si", "Si", "Si", "Si", "Si", "C", "C", "C", "C", "C", "C", "C", "C", "C", "Si", "Si", "Si", "Si", "Si", "Si", "Si", "Si", "Si", "C", "C", "C", "C", "C", "C", "C", "C", "C", "Si", "Si", "Si", "Si", "Si", "Si", "Si", "Si", "Si", "C", "C", "C", "C", "C", "C", "C", "C", "C", "Si", "Si", "Si", "Si", "Si", "Si", "Si", "Si", "Si", "C", "C", "C", "C", "C", "C", "C", "C", "C", "Si", "Si", "Si", "Si", "Si", "Si", "Si", "Si", "Si", "C", "C", "C", "C", "C", "C", "C", "C", "C", "Si", "Si", "Si", "Si", "Si", "Si", "Si", "Si", "Si", "C", "C", "C", "C", "C", "C", "C", "C", "C", "Si", "Si", "Si", "Si", "Si", "Si", "Si", "Si", "Si", "Co", "Al", "Al", "Al", "Al", "Al", "Al", "Al", "Al", "Al", "Al", "Co", "Co", "Co", "Co", "Co", "Co", "Co", "Co", "Co", "Co", "Al", "Al", "Al", "Al", "Al", "Al", "Al", "Al", "Al", "Al", "Co", "Co", "Co", "Co", "Co", "Co", "Co", "Co", "Co", "Co", "Al", "Al", "Al", "Al", "Al", "Al", "Al", "Al", "Al", "Al", "Co", "Co", "Co", "Co", "Co", "Co", "Co", "Co", "Co", "Co", "Al", "Al", "Al", "Al", "Al", "Al", "Al", "Al", "Al", "Al"], "cartesian_positions_angstrom": [[-9.374, -1.313, -16.641], [-12.159, -1.313, -16.639], [-9.374, 1.335, -16.64], [-12.159, 1.335, -16.638], [-6.598, 4.01, -16.607], [-6.599, 1.34, -16.608], [-1.095, 4.004, -16.604], [-1.095, 1.347, -16.604], [-3.848, 4.008, -16.575], [-3.848, 1.344, -16.576], [-10.766, 2.677, -15.248], [-7.99, 2.676, -15.201], [-13.544, 2.676, -15.2], [-7.99, 0.01, -15.168], [-13.544, 0.01, -15.166], [-10.766, 0.009, -15.151], [-2.456, 0.012, -15.122], [-5.24, 2.676, -15.123], [-2.467, 2.675, -15.119], [-5.229, 0.012, -15.12], [-9.388, 1.389, -13.698], [-12.145, 1.389, -13.698], [-9.384, -1.372, -13.677], [-12.151, -1.373, -13.676], [-1.042, 1.326, -13.528], [-1.027, 4.016, -13.532], [-6.668, 1.353, -13.53], [-6.655, 3.992, -13.527], [-3.855, 1.34, -13.485], [-3.841, 4.005, -13.486], [-10.767, 2.655, -12.368], [-13.543, 2.68, -12.285], [-7.991, 2.68, -12.284], [-8.577, 0.027, -12.25], [-12.951, 0.027, -12.248], [-2.58, 0.021, -12.226], [-5.113, 2.685, -12.225], [-5.509, 0.024, -12.219], [-2.182, 2.687, -12.219], [-10.767, 2.65, -10.453], [-12.402, 0.011, -10.423], [-9.129, 0.01, -10.423], [-13.806, 2.665, -10.394], [-7.727, 2.665, -10.393], [-1.655, 2.67, -10.368], [-6.036, 0.006, -10.367], [-4.696, 2.669, -10.357], [-2.996, 0.004, -10.357], [-10.766, -0.877, -9.89], [-9.234, 1.775, -9.767], [-7.623, -0.894, -9.762], [-12.298, 1.775, -9.767], [-0.068, 1.77, -9.763], [-6.185, 1.767, -9.733], [-1.507, 4.43, -9.733], [-4.553, 4.43, -9.723], [-3.138, 1.766, -9.724], [-10.765, -0.879, -7.958], [-9.234, 1.772, -7.887], [-12.298, 1.773, -7.887], [-7.667, -0.889, -7.88], [-0.022, 1.775, -7.881], [-6.168, 1.771, -7.856], [-1.523, 4.434, -7.856], [-4.59, 4.434, -7.849], [-3.099, 1.77, -7.849], [-9.23, -1.771, -7.274], [-12.3, -1.77, -7.274], [-10.765, 0.882, -7.26], [-7.698, 0.885, -7.234], [-13.833, 0.885, -7.234], [-1.548, 0.884, -7.229], [-6.142, 3.547, -7.228], [-4.626, 0.882, -7.218], [-3.064, 3.545, -7.217], [-1.539, 0.887, -5.343], [-12.3, -1.774, -5.37], [-13.835, 0.887, -5.347], [-9.23, -1.774, -5.37], [-10.765, 0.883, -5.363], [-6.15, 3.551, -5.343], [-7.695, 0.887, -5.347], [-3.071, 3.55, -5.335], [-4.618, 0.887, -5.336], [-13.837, -0.89, -4.725], [-10.765, -0.889, -4.73], [-12.298, 1.777, -4.729], [-7.693, -0.89, -4.725], [-9.232, 1.777, -4.729], [-4.613, 4.438, -4.716], [-6.156, 1.775, -4.718], [-1.533, 4.438, -4.718], [-3.076, 1.774, -4.716], [-13.841, -0.888, -2.836], [-10.765, -0.888, -2.836], [-12.303, 1.776, -2.836], [-7.69, -0.888, -2.836], [-9.227, 1.776, -2.836], [-4.614, 4.44, -2.836], [-6.152, 1.776, -2.836], [-1.538, 4.44, -2.836], [-3.076, 1.776, -2.836], [-12.303, 0.0, -2.205], [-9.227, 0.0, -2.205], [-10.765, 2.664, -2.205], [-6.152, 0.0, -2.205], [-7.69, 2.664, -2.205], [-3.076, 0.0, -2.205], [-4.614, 2.664, -2.205], [0.0, 0.0, -2.205], [-1.538, 2.664, -2.205], [-12.303, 0.0, -0.312], [-9.227, 0.0, -0.312], [-10.765, 2.664, -0.312], [-6.152, 0.0, -0.312], [-7.69, 2.664, -0.312], [-3.076, 0.0, -0.312], [-4.614, 2.664, -0.312], [0.0, 0.0, -0.312], [-1.538, 2.664, -0.312], [-13.841, -0.888, 0.312], [-10.765, -0.888, 0.312], [-12.303, 1.776, 0.312], [-7.69, -0.888, 0.312], [-9.227, 1.776, 0.312], [-4.614, 4.44, 0.312], [-6.152, 1.776, 0.312], [-1.538, 4.44, 0.312], [-3.076, 1.776, 0.312], [-13.841, -0.888, 2.199], [-10.765, -0.888, 2.199], [-12.303, 1.776, 2.199], [-7.69, -0.888, 2.199], [-9.227, 1.776, 2.199], [-4.614, 4.44, 2.199], [-6.152, 1.776, 2.199], [-1.538, 4.44, 2.199], [-3.076, 1.776, 2.199], [-1.538, 0.888, 2.83], [-12.303, -1.776, 2.83], [-13.841, 0.888, 2.83], [-9.227, -1.776, 2.83], [-10.765, 0.888, 2.83], [-6.152, 3.552, 2.83], [-7.69, 0.888, 2.83], [-3.076, 3.552, 2.83], [-4.614, 0.888, 2.83], [-1.537, 0.888, 4.725], [-12.301, -1.775, 4.726], [-13.84, 0.888, 4.727], [-9.227, -1.774, 4.727], [-10.764, 0.89, 4.729], [-6.152, 3.553, 4.726], [-7.69, 0.89, 4.729], [-3.076, 3.551, 4.725], [-4.614, 0.888, 4.726], [-13.841, -0.889, 5.35], [-10.766, -0.886, 5.347], [-12.305, 1.777, 5.351], [-7.689, -0.886, 5.347], [-9.227, 1.78, 5.35], [-4.613, 4.439, 5.349], [-6.15, 1.778, 5.35], [-1.539, 4.439, 5.351], [-3.074, 1.775, 5.35], [-13.838, -0.889, 7.238], [-4.615, 4.438, 7.236], [-1.542, 4.438, 7.239], [-3.07, 1.774, 7.238], [-7.689, -0.883, 7.24], [-10.765, -0.882, 7.241], [-6.146, 1.78, 7.242], [-12.308, 1.781, 7.244], [-9.227, 1.786, 7.25], [-9.227, 0.007, 7.852], [-6.144, 0.004, 7.868], [-7.676, 2.67, 7.872], [-12.309, 0.005, 7.87], [-10.778, 2.67, 7.874], [-1.533, 2.662, 7.876], [-3.08, -0.002, 7.876], [-4.601, 2.663, 7.878], [-0.012, 5.327, 7.88], [-9.231, 0.003, 9.727], [-6.147, -0.001, 9.761], [-1.521, 2.649, 9.764], [-3.097, -0.015, 9.765], [-12.31, -0.0, 9.764], [-4.587, 2.652, 9.768], [-0.03, 5.317, 9.772], [-7.664, 2.67, 9.789], [-10.794, 2.67, 9.792], [-9.228, 1.811, 10.346], [-7.668, -0.878, 10.372], [-10.788, -0.878, 10.374], [-1.572, 4.413, 10.429], [-3.046, 1.75, 10.428], [-4.626, 4.419, 10.433], [-13.833, -0.906, 10.435], [-6.104, 1.756, 10.448], [-12.353, 1.757, 10.451], [-9.224, 0.115, 11.753], [-2.221, 4.231, 12.951], [-2.379, 1.567, 12.95], [-5.131, 1.556, 12.958], [-13.311, 1.557, 12.962], [-5.017, 4.233, 12.964], [-13.426, -1.093, 12.967], [-10.635, 1.523, 13.027], [-7.811, 1.524, 13.027], [-7.792, -1.151, 13.08], [-10.654, -1.152, 13.082], [-3.691, 2.9, 14.459], [-0.912, 0.236, 14.462], [-3.678, 0.228, 14.461], [-0.925, 2.892, 14.464], [-9.223, 0.202, 14.488], [-6.439, 2.883, 14.491], [-12.006, 2.883, 14.495], [-6.419, 0.211, 14.516], [-12.027, 0.212, 14.52], [-9.223, 2.861, 14.538], [-2.302, 1.559, 15.944], [-2.302, 4.222, 15.944], [-5.05, 1.554, 15.961], [-13.395, 1.554, 15.966], [-7.824, 1.543, 15.969], [-10.621, 1.543, 15.972], [-5.052, 4.215, 15.967], [-13.394, -1.112, 15.972], [-7.83, -1.12, 15.974], [-10.616, -1.12, 15.977], [-0.929, 2.886, 17.439], [-3.679, 2.885, 17.435], [-6.443, 2.88, 17.439], [-9.221, 2.877, 17.442], [-12.001, 2.88, 17.446], [-0.927, 0.222, 17.439], [-3.677, 0.222, 17.435], [-6.443, 0.218, 17.438], [-9.221, 0.216, 17.422], [-12.001, 0.218, 17.445], [-13.386, -1.112, 18.894], [-2.305, 1.553, 18.894], [-5.062, 1.551, 18.89], [-7.831, 1.549, 18.888], [-10.609, 1.549, 18.89], [-13.386, 1.551, 18.894], [-2.306, 4.216, 18.894], [-5.062, 4.215, 18.89], [-7.831, -1.115, 18.887], [-10.608, -1.115, 18.889], [-0.929, 2.883, 20.356], [-3.685, 2.883, 20.356], [-6.442, 2.881, 20.349], [-9.216, 2.88, 20.345], [-11.998, 2.881, 20.349], [-0.929, 0.218, 20.356], [-3.685, 0.219, 20.356], [-6.443, 0.218, 20.348], [-9.216, 0.217, 20.343], [-11.997, 0.218, 20.348], [-13.39, -1.114, 21.803], [-2.314, 1.551, 21.821], [-5.061, 1.55, 21.819], [-7.825, 1.549, 21.802], [-10.606, 1.549, 21.794], [-13.388, 1.55, 21.807], [-2.313, 4.214, 21.823], [-5.059, 4.214, 21.818], [-7.823, -1.114, 21.798], [-10.606, -1.114, 21.792]]}, "structure_relaxed_in_r2scan": {"lattice_angstrom": [[0.0, 5.327, 0.0], [-13.841, -2.664, 0.0], [0.16, -1.125, 39.904]], "species": ["Co", "Co", "Co", "Co", "Co", "Co", "Co", "Co", "Co", "Co", "Al", "Al", "Al", "Al", "Al", "Al", "Al", "Al", "Al", "Al", "Co", "Co", "Co", "Co", "Co", "Co", "Co", "Co", "Co", "Co", "Si", "Si", "Si", "Si", "Si", "Si", "Si", "Si", "Si", "C", "C", "C", "C", "C", "C", "C", "C", "C", "Si", "Si", "Si", "Si", "Si", "Si", "Si", "Si", "Si", "C", "C", "C", "C", "C", "C", "C", "C", "C", "Si", "Si", "Si", "Si", "Si", "Si", "Si", "Si", "Si", "C", "C", "C", "C", "C", "C", "C", "C", "C", "Si", "Si", "Si", "Si", "Si", "Si", "Si", "Si", "Si", "C", "C", "C", "C", "C", "C", "C", "C", "C", "Si", "Si", "Si", "Si", "Si", "Si", "Si", "Si", "Si", "C", "C", "C", "C", "C", "C", "C", "C", "C", "Si", "Si", "Si", "Si", "Si", "Si", "Si", "Si", "Si", "C", "C", "C", "C", "C", "C", "C", "C", "C", "Si", "Si", "Si", "Si", "Si", "Si", "Si", "Si", "Si", "C", "C", "C", "C", "C", "C", "C", "C", "C", "Si", "Si", "Si", "Si", "Si", "Si", "Si", "Si", "Si", "C", "C", "C", "C", "C", "C", "C", "C", "C", "Si", "Si", "Si", "Si", "Si", "Si", "Si", "Si", "Si", "C", "C", "C", "C", "C", "C", "C", "C", "C", "Si", "Si", "Si", "Si", "Si", "Si", "Si", "Si", "Si", "Co", "Al", "Al", "Al", "Al", "Al", "Al", "Al", "Al", "Al", "Al", "Co", "Co", "Co", "Co", "Co", "Co", "Co", "Co", "Co", "Co", "Al", "Al", "Al", "Al", "Al", "Al", "Al", "Al", "Al", "Al", "Co", "Co", "Co", "Co", "Co", "Co", "Co", "Co", "Co", "Co", "Al", "Al", "Al", "Al", "Al", "Al", "Al", "Al", "Al", "Al", "Co", "Co", "Co", "Co", "Co", "Co", "Co", "Co", "Co", "Co", "Al", "Al", "Al", "Al", "Al", "Al", "Al", "Al", "Al", "Al"], "cartesian_positions_angstrom": [[-9.372, -1.308, -16.633], [-12.16, -1.308, -16.634], [-9.371, 1.341, -16.631], [-12.16, 1.341, -16.634], [-6.593, 4.017, -16.589], [-6.593, 1.347, -16.588], [-1.1, 4.011, -16.586], [-1.1, 1.353, -16.587], [-3.847, 4.015, -16.553], [-3.847, 1.351, -16.554], [-10.765, 2.68, -15.25], [-7.988, 2.683, -15.188], [-13.545, 2.683, -15.188], [-7.995, 0.016, -15.159], [-13.538, 0.016, -15.159], [-10.766, 0.014, -15.153], [-2.457, 0.02, -15.095], [-5.237, 2.684, -15.096], [-2.462, 2.683, -15.094], [-5.232, 0.019, -15.094], [-9.397, 1.406, -13.695], [-12.135, 1.406, -13.697], [-9.401, -1.378, -13.682], [-12.132, -1.379, -13.682], [-0.998, 1.347, -13.504], [-1.001, 4.024, -13.514], [-6.691, 1.36, -13.51], [-6.694, 4.011, -13.504], [-3.845, 1.356, -13.46], [-3.848, 4.02, -13.462], [-10.766, 2.648, -12.365], [-13.545, 2.68, -12.277], [-7.988, 2.681, -12.276], [-8.552, 0.025, -12.278], [-12.98, 0.025, -12.279], [-2.579, 0.026, -12.226], [-5.114, 2.691, -12.226], [-5.5, 0.028, -12.229], [-2.192, 2.694, -12.23], [-10.766, 2.636, -10.453], [-12.411, 0.004, -10.441], [-9.12, 0.006, -10.44], [-13.802, 2.661, -10.386], [-7.73, 2.662, -10.385], [-1.666, 2.671, -10.369], [-6.026, 0.007, -10.368], [-4.703, 2.67, -10.351], [-2.988, 0.006, -10.351], [-10.766, -0.887, -9.911], [-9.232, 1.769, -9.775], [-7.619, -0.897, -9.767], [-12.3, 1.768, -9.776], [-0.072, 1.766, -9.768], [-6.183, 1.766, -9.732], [-1.508, 4.43, -9.732], [-4.55, 4.43, -9.722], [-3.141, 1.766, -9.722], [-10.766, -0.878, -7.965], [-9.235, 1.769, -7.887], [-12.296, 1.768, -7.888], [-7.664, -0.889, -7.88], [-0.026, 1.775, -7.881], [-6.17, 1.768, -7.851], [-1.52, 4.432, -7.851], [-4.588, 4.433, -7.843], [-3.103, 1.769, -7.844], [-9.231, -1.773, -7.284], [-12.302, -1.774, -7.284], [-10.766, 0.88, -7.265], [-7.699, 0.884, -7.236], [-13.832, 0.884, -7.236], [-1.549, 0.882, -7.231], [-6.141, 3.546, -7.23], [-4.626, 0.881, -7.217], [-3.064, 3.544, -7.217], [-1.54, 0.887, -5.342], [-12.299, -1.776, -5.374], [-13.836, 0.885, -5.346], [-9.232, -1.775, -5.374], [-10.765, 0.881, -5.364], [-6.15, 3.551, -5.342], [-7.695, 0.885, -5.346], [-3.07, 3.549, -5.333], [-4.62, 0.886, -5.333], [-13.836, -0.89, -4.726], [-10.765, -0.889, -4.732], [-12.299, 1.775, -4.731], [-7.694, -0.89, -4.726], [-9.232, 1.775, -4.731], [-4.613, 4.437, -4.716], [-6.157, 1.774, -4.718], [-1.533, 4.438, -4.718], [-3.077, 1.774, -4.716], [-13.841, -0.888, -2.836], [-10.765, -0.888, -2.836], [-12.303, 1.776, -2.836], [-7.69, -0.888, -2.836], [-9.227, 1.776, -2.836], [-4.614, 4.44, -2.836], [-6.152, 1.776, -2.836], [-1.538, 4.44, -2.836], [-3.076, 1.776, -2.836], [-12.303, 0.0, -2.205], [-9.227, 0.0, -2.205], [-10.765, 2.664, -2.205], [-6.152, 0.0, -2.205], [-7.69, 2.664, -2.205], [-3.076, 0.0, -2.205], [-4.614, 2.664, -2.205], [0.0, 0.0, -2.205], [-1.538, 2.664, -2.205], [-12.303, 0.0, -0.312], [-9.227, 0.0, -0.312], [-10.765, 2.664, -0.312], [-6.152, 0.0, -0.312], [-7.69, 2.664, -0.312], [-3.076, 0.0, -0.312], [-4.614, 2.664, -0.312], [0.0, 0.0, -0.312], [-1.538, 2.664, -0.312], [-13.841, -0.888, 0.312], [-10.765, -0.888, 0.312], [-12.303, 1.776, 0.312], [-7.69, -0.888, 0.312], [-9.227, 1.776, 0.312], [-4.614, 4.44, 0.312], [-6.152, 1.776, 0.312], [-1.538, 4.44, 0.312], [-3.076, 1.776, 0.312], [-13.841, -0.888, 2.199], [-10.765, -0.888, 2.199], [-12.303, 1.776, 2.199], [-7.69, -0.888, 2.199], [-9.227, 1.776, 2.199], [-4.614, 4.44, 2.199], [-6.152, 1.776, 2.199], [-1.538, 4.44, 2.199], [-3.076, 1.776, 2.199], [-1.538, 0.888, 2.83], [-12.303, -1.776, 2.83], [-13.841, 0.888, 2.83], [-9.227, -1.776, 2.83], [-10.765, 0.888, 2.83], [-6.152, 3.552, 2.83], [-7.69, 0.888, 2.83], [-3.076, 3.552, 2.83], [-4.614, 0.888, 2.83], [-1.536, 0.884, 4.72], [-12.302, -1.778, 4.721], [-13.841, 0.885, 4.722], [-9.227, -1.776, 4.721], [-10.765, 0.888, 4.726], [-6.152, 3.549, 4.721], [-7.69, 0.888, 4.726], [-3.076, 3.548, 4.72], [-4.613, 0.885, 4.722], [-13.842, -0.893, 5.352], [-10.766, -0.891, 5.347], [-12.307, 1.775, 5.353], [-7.688, -0.891, 5.347], [-9.227, 1.778, 5.352], [-4.612, 4.435, 5.351], [-6.147, 1.775, 5.352], [-1.54, 4.435, 5.353], [-3.072, 1.772, 5.353], [-13.837, -0.899, 7.232], [-4.618, 4.428, 7.231], [-1.544, 4.428, 7.235], [-3.07, 1.765, 7.235], [-7.69, -0.89, 7.236], [-10.764, -0.89, 7.236], [-6.144, 1.773, 7.24], [-12.31, 1.772, 7.241], [-9.227, 1.781, 7.249], [-9.227, 0.001, 7.849], [-6.146, -0.005, 7.869], [-7.671, 2.662, 7.875], [-12.308, -0.006, 7.869], [-10.783, 2.662, 7.876], [-1.529, 2.651, 7.877], [-3.084, -0.013, 7.877], [-4.597, 2.654, 7.884], [-0.016, 5.317, 7.884], [-9.227, -0.003, 9.726], [-6.152, -0.017, 9.753], [-1.509, 2.636, 9.761], [-3.103, -0.027, 9.761], [-12.302, -0.018, 9.753], [-4.578, 2.637, 9.774], [-0.034, 5.301, 9.775], [-7.657, 2.659, 9.794], [-10.797, 2.659, 9.795], [-9.227, 1.805, 10.343], [-7.673, -0.886, 10.365], [-10.781, -0.886, 10.367], [-1.588, 4.4, 10.434], [-3.025, 1.736, 10.433], [-4.634, 4.408, 10.437], [-13.82, -0.92, 10.437], [-6.088, 1.73, 10.464], [-12.366, 1.73, 10.464], [-9.226, 0.12, 11.738], [-2.204, 4.252, 12.939], [-2.4, 1.587, 12.938], [-5.15, 1.569, 12.952], [-13.295, 1.569, 12.955], [-4.996, 4.257, 12.954], [-13.45, -1.07, 12.957], [-10.631, 1.529, 13.025], [-7.817, 1.528, 13.021], [-7.791, -1.121, 13.069], [-10.661, -1.121, 13.07], [-3.699, 2.911, 14.441], [-0.904, 0.247, 14.446], [-3.677, 0.239, 14.452], [-0.927, 2.903, 14.456], [-9.225, 0.21, 14.482], [-6.449, 2.899, 14.474], [-11.998, 2.899, 14.48], [-6.424, 0.219, 14.507], [-12.024, 0.22, 14.514], [-9.225, 2.874, 14.514], [-2.304, 1.568, 15.927], [-2.301, 4.232, 15.927], [-5.053, 1.565, 15.944], [-13.393, 1.565, 15.952], [-7.825, 1.554, 15.955], [-10.622, 1.554, 15.961], [-5.051, 4.224, 15.952], [-13.395, -1.103, 15.961], [-7.832, -1.112, 15.965], [-10.616, -1.112, 15.97], [-0.93, 2.894, 17.428], [-3.679, 2.894, 17.421], [-6.446, 2.889, 17.426], [-9.222, 2.884, 17.439], [-12.0, 2.889, 17.441], [-0.928, 0.23, 17.428], [-3.677, 0.23, 17.421], [-6.444, 0.225, 17.426], [-9.222, 0.223, 17.418], [-12.001, 0.225, 17.442], [-13.389, -1.106, 18.893], [-2.308, 1.56, 18.887], [-5.062, 1.558, 18.883], [-7.828, 1.555, 18.887], [-10.608, 1.555, 18.893], [-13.388, 1.558, 18.891], [-2.308, 4.223, 18.887], [-5.061, 4.222, 18.884], [-7.83, -1.108, 18.887], [-10.606, -1.108, 18.894], [-0.934, 2.89, 20.356], [-3.686, 2.89, 20.352], [-6.439, 2.888, 20.35], [-9.213, 2.887, 20.358], [-12.001, 2.888, 20.359], [-0.934, 0.225, 20.356], [-3.686, 0.226, 20.352], [-6.44, 0.225, 20.349], [-9.213, 0.224, 20.354], [-12.001, 0.224, 20.359], [-13.402, -1.108, 21.819], [-2.32, 1.558, 21.839], [-5.056, 1.557, 21.838], [-7.814, 1.556, 21.819], [-10.605, 1.555, 21.807], [-13.4, 1.556, 21.822], [-2.319, 4.221, 21.841], [-5.054, 4.22, 21.837], [-7.813, -1.108, 21.816], [-10.605, -1.108, 21.807]]}}, {"contact_face": "(100)", "contact_strains_percent": [-4.7, -5.7], "area_angstrom2": 57.4, "formula": "C63Al32Co35Si70", "electron_barrier_eV": 1.03, "hole_barrier_eV": 2.11, "interface_energy_J_per_m2": 1.55, "rough_electron_barrier_at_the_opposite_face_eV": 1.07, "k_mesh": [6, 4, 1], "largest_force_eV_per_angstrom": 0.081, "relaxation_settled": true, "thickest_mixed_layer_angstrom": 0.0, "contact_atoms": 67, "contact_atoms_over_3.6_angstrom_from_the_semiconductors": 41, "structure_from_the_learned_potential": {"lattice_angstrom": [[0.0, 5.327, 0.0], [-10.765, -2.664, 0.0], [-4.804, -1.269, 37.299]], "species": ["Co", "Co", "Co", "Co", "Co", "Co", "Co", "Co", "Al", "Al", "Al", "Al", "Al", "Al", "Al", "Al", "Co", "Co", "Co", "Co", "Co", "Co", "Co", "Co", "Si", "Si", "Si", "Si", "Si", "Si", "Si", "C", "C", "C", "C", "C", "C", "C", "Si", "Si", "Si", "Si", "Si", "Si", "Si", "C", "C", "C", "C", "C", "C", "C", "Si", "Si", "Si", "Si", "Si", "Si", "Si", "C", "C", "C", "C", "C", "C", "C", "Si", "Si", "Si", "Si", "Si", "Si", "Si", "C", "C", "C", "C", "C", "C", "C", "Si", "Si", "Si", "Si", "Si", "Si", "Si", "C", "C", "C", "C", "C", "C", "C", "Si", "Si", "Si", "Si", "Si", "Si", "Si", "C", "C", "C", "C", "C", "C", "C", "Si", "Si", "Si", "Si", "Si", "Si", "Si", "C", "C", "C", "C", "C", "C", "C", "Si", "Si", "Si", "Si", "Si", "Si", "Si", "C", "C", "C", "C", "C", "C", "C", "Si", "Si", "Si", "Si", "Si", "Si", "Si", "C", "C", "C", "C", "C", "C", "C", "Si", "Si", "Si", "Si", "Si", "Si", "Si", "Co", "Co", "Co", "Al", "Al", "Al", "Al", "Al", "Al", "Al", "Al", "Co", "Co", "Co", "Co", "Co", "Co", "Co", "Co", "Al", "Al", "Al", "Al", "Al", "Al", "Al", "Al", "Co", "Co", "Co", "Co", "Co", "Co", "Co", "Co", "Al", "Al", "Al", "Al", "Al", "Al", "Al", "Al"], "cartesian_positions_angstrom": [[-3.262, 4.016, -16.683], [-5.97, -1.312, -16.682], [-3.261, 1.334, -16.684], [-5.971, 1.334, -16.682], [-0.565, 4.01, -16.676], [-0.563, 1.341, -16.676], [-8.662, -1.318, -16.672], [-8.664, 1.34, -16.675], [-4.616, 2.677, -15.269], [-7.325, 2.676, -15.222], [-1.906, 2.676, -15.224], [-1.905, 0.01, -15.193], [-7.326, 0.009, -15.19], [-4.616, 0.008, -15.17], [-9.993, 2.676, -15.168], [-10.002, 0.012, -15.168], [-3.265, 1.387, -13.688], [-5.964, 1.386, -13.687], [-3.263, 3.956, -13.665], [-5.97, -1.372, -13.663], [-0.596, 1.349, -13.515], [-8.636, 1.35, -13.515], [-8.648, -1.333, -13.508], [-0.584, 3.996, -13.511], [-4.615, 2.652, -12.348], [-7.342, 2.679, -12.265], [-1.888, 2.68, -12.265], [-2.422, 0.026, -12.251], [-6.806, 0.026, -12.249], [-10.192, 2.686, -12.215], [-9.804, 0.023, -12.214], [-4.615, 2.647, -10.438], [-6.244, 0.01, -10.42], [-2.985, 0.009, -10.421], [-1.588, 2.664, -10.381], [-7.642, 2.663, -10.38], [-9.32, 0.006, -10.361], [-10.674, 2.669, -10.361], [-4.615, -0.878, -9.885], [-7.742, -0.895, -9.752], [-1.487, 4.433, -9.753], [-3.089, 1.77, -9.755], [-6.141, 1.77, -9.754], [-9.187, 1.766, -9.725], [-0.042, 1.767, -9.725], [-4.613, -0.88, -7.953], [-6.145, 1.77, -7.877], [-3.084, 1.769, -7.878], [-1.521, 4.437, -7.874], [-7.708, -0.89, -7.874], [-9.211, 1.771, -7.852], [-0.018, 1.771, -7.852], [-3.081, 3.554, -7.268], [-6.146, 3.555, -7.268], [-4.614, 0.879, -7.253], [-10.759, 0.884, -7.224], [-9.235, -1.779, -7.224], [-7.68, 0.883, -7.228], [-1.548, 0.883, -7.228], [-1.542, 0.886, -5.342], [-9.228, -1.776, -5.34], [-10.763, 0.888, -5.34], [-6.147, 3.554, -5.367], [-7.684, 0.886, -5.342], [-3.079, 3.553, -5.366], [-4.613, 0.881, -5.358], [-10.767, -0.889, -4.717], [-7.685, -0.89, -4.723], [-9.225, 1.774, -4.717], [-4.613, -0.89, -4.726], [-6.147, 1.777, -4.727], [-1.542, 4.437, -4.723], [-3.08, 1.777, -4.727], [-10.765, -0.888, -2.836], [-7.69, -0.888, -2.836], [-9.227, 1.776, -2.836], [-4.614, -0.888, -2.836], [-6.152, 1.776, -2.836], [-1.538, 4.44, -2.836], [-3.076, 1.776, -2.836], [-9.227, 0.0, -2.205], [-6.152, 0.0, -2.205], [-7.69, 2.664, -2.205], [-3.076, 0.0, -2.205], [-4.614, 2.664, -2.205], [0.0, 0.0, -2.205], [-1.538, 2.664, -2.205], [-9.227, 0.0, -0.312], [-6.152, 0.0, -0.312], [-7.69, 2.664, -0.312], [-3.076, 0.0, -0.312], [-4.614, 2.664, -0.312], [0.0, 0.0, -0.312], [-1.538, 2.664, -0.312], [-10.765, -0.888, 0.312], [-7.69, -0.888, 0.312], [-9.227, 1.776, 0.312], [-4.614, -0.888, 0.312], [-6.152, 1.776, 0.312], [-1.538, 4.44, 0.312], [-3.076, 1.776, 0.312], [-10.765, -0.888, 2.199], [-7.69, -0.888, 2.199], [-9.227, 1.776, 2.199], [-4.614, -0.888, 2.199], [-6.152, 1.776, 2.199], [-1.538, 4.44, 2.199], [-3.076, 1.776, 2.199], [-1.538, 0.888, 2.83], [-9.227, -1.776, 2.83], [-10.765, 0.888, 2.83], [-6.152, 3.552, 2.83], [-7.69, 0.888, 2.83], [-3.076, 3.552, 2.83], [-4.614, 0.888, 2.83], [-1.543, 0.892, 4.728], [-9.222, -1.772, 4.728], [-10.765, 0.893, 4.724], [-6.148, 3.55, 4.738], [-7.684, 0.889, 4.733], [-3.081, 3.552, 4.733], [-4.618, 0.886, 4.738], [-10.765, -0.884, 5.33], [-7.681, -0.886, 5.351], [-9.223, 1.778, 5.336], [-4.615, -0.888, 5.363], [-6.15, 1.776, 5.363], [-1.542, 4.442, 5.336], [-3.084, 1.778, 5.351], [-10.765, -0.886, 7.219], [-9.223, 1.777, 7.228], [-1.541, 4.441, 7.228], [-7.676, -0.885, 7.254], [-3.088, 1.778, 7.254], [-4.611, -0.885, 7.274], [-6.152, 1.778, 7.274], [-10.764, 2.667, 7.818], [-1.54, 2.66, 7.84], [-9.225, -0.004, 7.84], [-7.694, 2.668, 7.869], [-3.07, 0.004, 7.87], [-6.143, 0.006, 7.91], [-4.621, 2.67, 7.911], [-0.003, 5.304, 9.691], [-1.537, 2.636, 9.743], [-9.232, -0.027, 9.743], [-7.702, 2.652, 9.752], [-3.072, -0.012, 9.754], [-6.141, 0.004, 9.851], [-4.63, 2.668, 9.853], [-1.505, 4.379, 10.312], [-9.264, 1.715, 10.312], [-10.766, -0.894, 10.355], [-3.07, 1.784, 10.407], [-7.698, -0.879, 10.408], [-6.19, 1.784, 10.48], [-4.581, -0.88, 10.482], [-10.764, -2.596, 11.765], [-7.968, 2.733, 11.798], [-2.796, 0.07, 11.799], [-9.406, -1.231, 13.172], [-1.357, 1.433, 13.171], [-9.398, 1.368, 13.175], [-1.366, 4.032, 13.175], [-6.687, 1.386, 13.189], [-4.078, 4.05, 13.188], [-6.71, -1.235, 13.204], [-4.055, 1.427, 13.205], [-10.764, -2.593, 14.614], [-8.053, 2.736, 14.627], [-2.711, 0.072, 14.624], [-10.763, 0.07, 14.655], [-5.362, 2.741, 14.675], [-5.404, 0.077, 14.676], [-8.08, 0.075, 14.682], [-2.684, 2.739, 14.679], [-1.341, 4.072, 16.145], [-4.035, 4.073, 16.163], [-6.731, -1.259, 16.168], [-9.421, -1.262, 16.149], [-1.342, 1.402, 16.143], [-4.034, 1.405, 16.163], [-6.73, 1.41, 16.167], [-9.422, 1.409, 16.15], [-2.685, 0.074, 17.628], [-5.38, 0.075, 17.65], [-8.076, 0.075, 17.656], [-10.766, 0.074, 17.65], [-2.686, 2.738, 17.643], [-5.382, 2.738, 17.65], [-8.078, 2.737, 17.642], [-10.766, -2.59, 17.635], [-1.35, 4.071, 19.129], [-4.031, 4.071, 19.123], [-6.722, -1.257, 19.127], [-9.422, -1.258, 19.126], [-1.352, 1.405, 19.123], [-4.034, 1.406, 19.123], [-6.724, 1.407, 19.132], [-9.422, 1.407, 19.132]]}, "structure_relaxed_in_r2scan": {"lattice_angstrom": [[0.0, 5.327, 0.0], [-10.765, -2.664, 0.0], [-4.807, -1.265, 37.387]], "species": ["Co", "Co", "Co", "Co", "Co", "Co", "Co", "Co", "Al", "Al", "Al", "Al", "Al", "Al", "Al", "Al", "Co", "Co", "Co", "Co", "Co", "Co", "Co", "Co", "Si", "Si", "Si", "Si", "Si", "Si", "Si", "C", "C", "C", "C", "C", "C", "C", "Si", "Si", "Si", "Si", "Si", "Si", "Si", "C", "C", "C", "C", "C", "C", "C", "Si", "Si", "Si", "Si", "Si", "Si", "Si", "C", "C", "C", "C", "C", "C", "C", "Si", "Si", "Si", "Si", "Si", "Si", "Si", "C", "C", "C", "C", "C", "C", "C", "Si", "Si", "Si", "Si", "Si", "Si", "Si", "C", "C", "C", "C", "C", "C", "C", "Si", "Si", "Si", "Si", "Si", "Si", "Si", "C", "C", "C", "C", "C", "C", "C", "Si", "Si", "Si", "Si", "Si", "Si", "Si", "C", "C", "C", "C", "C", "C", "C", "Si", "Si", "Si", "Si", "Si", "Si", "Si", "C", "C", "C", "C", "C", "C", "C", "Si", "Si", "Si", "Si", "Si", "Si", "Si", "C", "C", "C", "C", "C", "C", "C", "Si", "Si", "Si", "Si", "Si", "Si", "Si", "Co", "Co", "Co", "Al", "Al", "Al", "Al", "Al", "Al", "Al", "Al", "Co", "Co", "Co", "Co", "Co", "Co", "Co", "Co", "Al", "Al", "Al", "Al", "Al", "Al", "Al", "Al", "Co", "Co", "Co", "Co", "Co", "Co", "Co", "Co", "Al", "Al", "Al", "Al", "Al", "Al", "Al", "Al"], "cartesian_positions_angstrom": [[-3.256, 4.024, -16.685], [-5.973, -1.302, -16.68], [-3.255, 1.344, -16.689], [-5.974, 1.343, -16.685], [-0.558, 4.02, -16.697], [-0.558, 1.351, -16.694], [-8.668, -1.308, -16.678], [-8.669, 1.351, -16.687], [-4.615, 2.684, -15.281], [-7.333, 2.687, -15.222], [-1.892, 2.688, -15.226], [-1.899, 0.018, -15.198], [-7.327, 0.019, -15.195], [-4.614, 0.017, -15.185], [-9.998, 2.688, -15.166], [-10.0, 0.022, -15.166], [-3.267, 1.407, -13.688], [-5.96, 1.408, -13.684], [-3.272, 3.95, -13.667], [-5.955, -1.375, -13.663], [-0.597, 1.364, -13.495], [-8.631, 1.364, -13.499], [-8.628, -1.311, -13.488], [-0.602, 4.017, -13.484], [-4.613, 2.648, -12.343], [-7.358, 2.684, -12.257], [-1.869, 2.684, -12.255], [-2.399, 0.028, -12.276], [-6.826, 0.028, -12.273], [-10.196, 2.696, -12.209], [-9.798, 0.033, -12.21], [-4.614, 2.636, -10.435], [-6.252, 0.007, -10.432], [-2.976, 0.006, -10.435], [-1.59, 2.663, -10.368], [-7.639, 2.663, -10.369], [-9.327, 0.008, -10.351], [-10.666, 2.672, -10.35], [-4.614, -0.884, -9.9], [-7.744, -0.896, -9.751], [-1.484, 4.432, -9.752], [-3.086, 1.765, -9.759], [-6.143, 1.766, -9.759], [-9.187, 1.767, -9.717], [-0.041, 1.768, -9.717], [-4.614, -0.878, -7.955], [-6.144, 1.767, -7.874], [-3.085, 1.766, -7.875], [-1.519, 4.439, -7.868], [-7.71, -0.889, -7.868], [-9.208, 1.771, -7.842], [-0.02, 1.771, -7.842], [-3.082, 3.553, -7.273], [-6.147, 3.553, -7.273], [-4.614, 0.878, -7.254], [-10.759, 0.884, -7.223], [-9.235, -1.78, -7.223], [-7.68, 0.884, -7.227], [-1.548, 0.884, -7.227], [-1.543, 0.886, -5.34], [-9.229, -1.776, -5.337], [-10.764, 0.887, -5.337], [-6.147, 3.553, -5.367], [-7.685, 0.886, -5.34], [-3.08, 3.553, -5.366], [-4.614, 0.881, -5.357], [-10.768, -0.89, -4.718], [-7.686, -0.89, -4.724], [-9.225, 1.774, -4.718], [-4.614, -0.889, -4.728], [-6.148, 1.776, -4.728], [-1.542, 4.438, -4.724], [-3.08, 1.776, -4.728], [-10.765, -0.888, -2.836], [-7.69, -0.888, -2.836], [-9.227, 1.776, -2.836], [-4.614, -0.888, -2.836], [-6.152, 1.776, -2.836], [-1.538, 4.44, -2.836], [-3.076, 1.776, -2.836], [-9.227, 0.0, -2.205], [-6.152, 0.0, -2.205], [-7.69, 2.664, -2.205], [-3.076, 0.0, -2.205], [-4.614, 2.664, -2.205], [0.0, 0.0, -2.205], [-1.538, 2.664, -2.205], [-9.227, 0.0, -0.312], [-6.152, 0.0, -0.312], [-7.69, 2.664, -0.312], [-3.076, 0.0, -0.312], [-4.614, 2.664, -0.312], [0.0, 0.0, -0.312], [-1.538, 2.664, -0.312], [-10.765, -0.888, 0.312], [-7.69, -0.888, 0.312], [-9.227, 1.776, 0.312], [-4.614, -0.888, 0.312], [-6.152, 1.776, 0.312], [-1.538, 4.44, 0.312], [-3.076, 1.776, 0.312], [-10.765, -0.888, 2.199], [-7.69, -0.888, 2.199], [-9.227, 1.776, 2.199], [-4.614, -0.888, 2.199], [-6.152, 1.776, 2.199], [-1.538, 4.44, 2.199], [-3.076, 1.776, 2.199], [-1.538, 0.888, 2.83], [-9.227, -1.776, 2.83], [-10.765, 0.888, 2.83], [-6.152, 3.552, 2.83], [-7.69, 0.888, 2.83], [-3.076, 3.552, 2.83], [-4.614, 0.888, 2.83], [-1.542, 0.889, 4.723], [-9.223, -1.775, 4.722], [-10.765, 0.888, 4.717], [-6.149, 3.547, 4.73], [-7.685, 0.886, 4.725], [-3.08, 3.55, 4.725], [-4.616, 0.883, 4.73], [-10.765, -0.888, 5.334], [-7.682, -0.888, 5.35], [-9.224, 1.774, 5.335], [-4.615, -0.892, 5.359], [-6.149, 1.772, 5.359], [-1.541, 4.438, 5.336], [-3.083, 1.775, 5.35], [-10.765, -0.891, 7.218], [-9.225, 1.771, 7.218], [-1.54, 4.435, 7.219], [-7.678, -0.889, 7.245], [-3.086, 1.774, 7.246], [-4.612, -0.893, 7.259], [-6.152, 1.772, 7.259], [-10.765, 2.658, 7.826], [-1.54, 2.656, 7.845], [-9.224, -0.008, 7.845], [-7.696, 2.66, 7.864], [-3.069, -0.004, 7.865], [-6.14, 0.0, 7.908], [-4.624, 2.664, 7.908], [0.0, 5.298, 9.687], [-1.54, 2.633, 9.743], [-9.224, -0.031, 9.742], [-7.697, 2.644, 9.731], [-3.066, -0.02, 9.734], [-6.131, -0.004, 9.837], [-4.634, 2.66, 9.838], [-1.502, 4.378, 10.325], [-9.261, 1.714, 10.324], [-10.764, -0.901, 10.366], [-3.081, 1.772, 10.4], [-7.683, -0.891, 10.401], [-6.194, 1.773, 10.478], [-4.572, -0.89, 10.479], [-10.763, -2.603, 11.766], [-7.93, 2.724, 11.772], [-2.834, 0.063, 11.776], [-9.406, -1.24, 13.17], [-1.354, 1.425, 13.17], [-9.394, 1.4, 13.187], [-1.367, 4.064, 13.186], [-6.683, 1.42, 13.214], [-4.089, 4.085, 13.213], [-6.735, -1.226, 13.224], [-4.035, 1.437, 13.225], [-10.762, -2.581, 14.637], [-8.063, 2.748, 14.66], [-2.704, 0.084, 14.65], [-10.762, 0.083, 14.667], [-5.361, 2.758, 14.694], [-5.412, 0.094, 14.694], [-8.091, 0.089, 14.697], [-2.675, 2.755, 14.69], [-1.337, 4.089, 16.176], [-4.033, 4.091, 16.188], [-6.741, -1.247, 16.198], [-9.424, -1.252, 16.187], [-1.338, 1.412, 16.173], [-4.03, 1.416, 16.186], [-6.738, 1.426, 16.198], [-9.425, 1.425, 16.189], [-2.685, 0.087, 17.666], [-5.384, 0.089, 17.673], [-8.08, 0.089, 17.704], [-10.769, 0.088, 17.697], [-2.685, 2.753, 17.671], [-5.38, 2.751, 17.673], [-8.08, 2.75, 17.702], [-10.769, -2.578, 17.691], [-1.356, 4.086, 19.194], [-4.031, 4.087, 19.173], [-6.717, -1.246, 19.184], [-9.426, -1.247, 19.197], [-1.36, 1.416, 19.187], [-4.033, 1.417, 19.173], [-6.719, 1.421, 19.19], [-9.426, 1.421, 19.2]]}}, {"contact_face": "(110)", "contact_strains_percent": [2.7, -5.7], "area_angstrom2": 65.5, "formula": "C64Al41Co42Si71", "electron_barrier_eV": 1.83, "hole_barrier_eV": 1.31, "interface_energy_J_per_m2": 1.84, "rough_electron_barrier_at_the_opposite_face_eV": 1.24, "k_mesh": [6, 2, 1], "largest_force_eV_per_angstrom": 0.098, "relaxation_settled": true, "thickest_mixed_layer_angstrom": 0.2, "contact_atoms": 83, "contact_atoms_over_3.6_angstrom_from_the_semiconductors": 56, "structure_from_the_learned_potential": {"lattice_angstrom": [[0.0, 5.327, 0.0], [-12.303, 0.0, 0.0], [-3.173, -1.489, 36.299]], "species": ["Al", "Al", "Al", "Al", "Al", "Al", "Co", "Co", "Co", "Co", "Co", "Co", "Al", "Al", "Al", "Al", "Al", "Al", "Co", "Co", "Co", "Co", "Co", "Co", "Si", "Si", "Si", "Si", "Si", "Si", "C", "C", "C", "C", "C", "C", "C", "C", "Si", "Si", "Si", "Si", "Si", "Si", "Si", "Si", "C", "C", "C", "C", "C", "C", "C", "C", "Si", "Si", "Si", "Si", "Si", "Si", "Si", "Si", "C", "C", "C", "C", "C", "C", "C", "C", "Si", "Si", "Si", "Si", "Si", "Si", "Si", "Si", "C", "C", "C", "C", "C", "C", "C", "C", "Si", "Si", "Si", "Si", "Si", "Si", "Si", "Si", "C", "C", "C", "C", "C", "C", "C", "C", "Si", "Si", "Si", "Si", "Si", "Si", "Si", "Si", "C", "C", "C", "C", "C", "C", "C", "C", "Si", "Si", "Si", "Si", "Si", "Si", "Si", "Si", "C", "C", "C", "C", "C", "C", "C", "C", "Si", "Si", "Si", "Si", "Si", "Si", "Si", "Si", "C", "C", "C", "C", "C", "C", "C", "C", "Si", "Si", "Si", "Si", "Si", "Si", "Si", "Si", "Co", "Al", "Co", "Al", "Co", "Al", "Al", "Al", "Co", "Co", "Co", "Si", "Co", "Co", "Co", "Co", "Co", "Co", "Al", "Al", "Al", "Al", "Al", "Al", "Al", "Al", "Al", "Al", "Al", "Al", "Co", "Co", "Co", "Co", "Co", "Co", "Al", "Al", "Al", "Al", "Al", "Al", "Co", "Co", "Co", "Co", "Co", "Co", "Al", "Al", "Al", "Al", "Al", "Al", "Co", "Co", "Co", "Co", "Co", "Co"], "cartesian_positions_angstrom": [[-10.051, 4.473, -13.505], [-1.872, 4.476, -13.472], [-5.952, 4.478, -13.459], [-1.864, 1.813, -13.462], [-10.048, 1.81, -13.489], [-5.952, 1.813, -13.449], [-12.105, 0.494, -13.537], [-12.104, 3.126, -13.537], [-8.0, 3.147, -13.476], [-3.911, 3.144, -13.426], [-8.001, 0.476, -13.476], [-3.91, 0.483, -13.426], [-12.145, 4.473, -11.687], [-7.976, 1.812, -11.523], [-3.911, 1.816, -11.394], [-8.039, 4.474, -11.452], [-3.864, 4.479, -11.385], [-12.096, 1.808, -11.496], [-1.875, 0.499, -11.315], [-10.065, 0.461, -11.361], [-1.876, 3.125, -11.302], [-10.064, 3.143, -11.357], [-5.931, 3.179, -11.306], [-5.93, 0.452, -11.292], [-1.193, 4.494, -9.654], [-10.876, 4.458, -9.678], [-6.163, 1.834, -9.65], [-9.66, 1.794, -9.69], [-1.791, 1.816, -9.484], [-6.025, 4.489, -9.445], [-4.71, 4.437, -7.926], [-7.547, 4.446, -7.934], [-2.982, 1.769, -7.918], [-9.265, 1.778, -7.887], [-6.145, 1.804, -7.816], [-1.531, 4.454, -7.814], [-10.742, 4.43, -7.829], [-0.122, 1.775, -7.897], [-3.111, 3.554, -7.342], [-9.148, 3.581, -7.318], [-4.565, 0.879, -7.318], [-7.689, 0.863, -7.274], [-12.312, 3.512, -7.224], [-10.847, 0.903, -7.274], [-1.536, 0.873, -7.122], [-6.141, 3.549, -7.109], [-12.304, 3.545, -5.338], [-1.543, 0.881, -5.281], [-9.202, 3.561, -5.392], [-10.785, 0.899, -5.37], [-6.146, 3.545, -5.274], [-7.694, 0.887, -5.371], [-3.092, 3.554, -5.398], [-4.597, 0.888, -5.39], [-10.761, 4.442, -4.74], [-12.305, 1.777, -4.702], [-7.692, 4.444, -4.712], [-9.23, 1.782, -4.743], [-4.599, 4.445, -4.721], [-6.144, 1.759, -4.72], [-1.549, 4.425, -4.719], [-3.084, 1.786, -4.725], [-10.765, 4.44, -2.836], [-12.303, 1.776, -2.836], [-7.69, 4.44, -2.836], [-9.227, 1.776, -2.836], [-4.614, 4.44, -2.836], [-6.152, 1.776, -2.836], [-1.538, 4.44, -2.836], [-3.076, 1.776, -2.836], [-9.227, 5.327, -2.205], [-10.765, 2.664, -2.205], [-6.152, 5.327, -2.205], [-7.69, 2.664, -2.205], [-3.076, 5.327, -2.205], [-4.614, 2.664, -2.205], [0.0, 0.0, -2.205], [-1.538, 2.664, -2.205], [-9.227, 5.327, -0.312], [-10.765, 2.664, -0.312], [-6.152, 5.327, -0.312], [-7.69, 2.664, -0.312], [-3.076, 5.327, -0.312], [-4.614, 2.664, -0.312], [0.0, 0.0, -0.312], [-1.538, 2.664, -0.312], [-10.765, 4.44, 0.312], [-12.303, 1.776, 0.312], [-7.69, 4.44, 0.312], [-9.227, 1.776, 0.312], [-4.614, 4.44, 0.312], [-6.152, 1.776, 0.312], [-1.538, 4.44, 0.312], [-3.076, 1.776, 0.312], [-10.765, 4.44, 2.199], [-12.303, 1.776, 2.199], [-7.69, 4.44, 2.199], [-9.227, 1.776, 2.199], [-4.614, 4.44, 2.199], [-6.152, 1.776, 2.199], [-1.538, 4.44, 2.199], [-3.076, 1.776, 2.199], [-12.303, 3.552, 2.83], [-1.538, 0.888, 2.83], [-9.227, 3.552, 2.83], [-10.765, 0.888, 2.83], [-6.152, 3.552, 2.83], [-7.69, 0.888, 2.83], [-3.076, 3.552, 2.83], [-4.614, 0.888, 2.83], [-12.305, 3.554, 4.724], [-1.537, 0.89, 4.723], [-9.226, 3.556, 4.718], [-10.764, 0.892, 4.724], [-6.146, 3.553, 4.723], [-7.689, 0.891, 4.723], [-3.076, 3.553, 4.728], [-4.614, 0.89, 4.721], [-10.767, 4.439, 5.347], [-12.302, 1.778, 5.352], [-7.685, 4.439, 5.344], [-9.227, 1.784, 5.346], [-4.612, 4.446, 5.354], [-6.152, 1.776, 5.351], [-1.54, 4.444, 5.355], [-3.076, 1.773, 5.35], [-1.539, 4.446, 7.245], [-12.304, 1.777, 7.242], [-10.764, 4.434, 7.23], [-9.225, 1.793, 7.23], [-3.076, 1.77, 7.238], [-7.689, 4.436, 7.226], [-6.152, 1.774, 7.235], [-4.61, 4.453, 7.245], [-12.294, -0.001, 7.872], [-7.684, 2.663, 7.884], [-4.614, 2.673, 7.848], [-9.226, 5.342, 7.829], [-3.073, 5.324, 7.905], [-1.542, 2.669, 7.864], [-10.768, 2.659, 7.888], [-6.161, 5.326, 7.879], [-12.269, -0.008, 9.766], [-7.67, 2.648, 9.791], [-4.607, 2.683, 9.721], [-9.226, 5.356, 9.685], [-3.077, 5.311, 9.839], [-1.557, 2.674, 9.745], [-10.785, 2.64, 9.804], [-6.186, 5.317, 9.776], [-6.086, 1.763, 10.415], [-10.691, 4.434, 10.357], [-1.476, 4.428, 10.491], [-9.217, 1.762, 10.504], [-3.096, 1.795, 10.358], [-12.372, 1.758, 10.444], [-4.67, 4.429, 10.502], [-7.77, 4.433, 10.378], [-1.055, 4.286, 12.757], [-7.043, 0.331, 12.736], [-9.145, 1.655, 12.774], [-11.183, 2.983, 12.698], [-5.0, 1.684, 12.627], [-2.99, 0.302, 12.673], [-11.227, 0.329, 12.743], [-7.092, 2.989, 12.716], [-9.132, 4.348, 12.573], [-4.936, 4.292, 12.768], [-0.949, 1.673, 12.686], [-2.983, 2.992, 12.839], [-2.989, 4.307, 14.764], [-7.102, 1.658, 14.782], [-11.201, 4.317, 14.763], [-11.172, 1.659, 14.778], [-2.982, 1.661, 14.73], [-7.068, 4.322, 14.771], [-13.237, 0.328, 14.72], [-9.136, 0.311, 14.724], [-5.036, 0.337, 14.714], [-9.136, 3.01, 14.707], [-13.22, 2.975, 14.754], [-5.053, 2.974, 14.751], [-7.086, 0.324, 16.778], [-2.985, 0.322, 16.756], [-11.182, 0.324, 16.766], [-7.086, 2.989, 16.78], [-2.985, 2.985, 16.756], [-11.181, 2.987, 16.771], [-5.031, 4.322, 16.77], [-13.238, 4.32, 16.762], [-9.133, 4.319, 16.764], [-5.034, 1.652, 16.763], [-13.236, 1.651, 16.76], [-9.134, 1.658, 16.776], [-5.036, 0.323, 18.785], [-13.231, 0.322, 18.772], [-9.13, 0.324, 18.791], [-5.036, 2.987, 18.784], [-13.231, 2.986, 18.771], [-9.131, 2.988, 18.793], [-2.982, 4.317, 18.765], [-11.18, 4.32, 18.784], [-7.082, 4.32, 18.803], [-2.982, 1.655, 18.763], [-11.18, 1.654, 18.785], [-7.082, 1.655, 18.804], [-2.98, 0.322, 20.76], [-11.178, 0.323, 20.802], [-7.081, 0.324, 20.832], [-2.98, 2.986, 20.772], [-11.179, 2.987, 20.798], [-7.08, 2.988, 20.831], [-13.229, 4.319, 20.78], [-9.128, 4.32, 20.818], [-5.032, 4.32, 20.804], [-13.228, 1.652, 20.78], [-9.128, 1.655, 20.818], [-5.033, 1.654, 20.805]]}, "structure_relaxed_in_r2scan": {"lattice_angstrom": [[0.0, 5.327, 0.0], [-12.303, 0.0, 0.0], [-3.254, -1.528, 36.271]], "species": ["Al", "Al", "Al", "Al", "Al", "Al", "Co", "Co", "Co", "Co", "Co", "Co", "Al", "Al", "Al", "Al", "Al", "Al", "Co", "Co", "Co", "Co", "Co", "Co", "Si", "Si", "Si", "Si", "Si", "Si", "C", "C", "C", "C", "C", "C", "C", "C", "Si", "Si", "Si", "Si", "Si", "Si", "Si", "Si", "C", "C", "C", "C", "C", "C", "C", "C", "Si", "Si", "Si", "Si", "Si", "Si", "Si", "Si", "C", "C", "C", "C", "C", "C", "C", "C", "Si", "Si", "Si", "Si", "Si", "Si", "Si", "Si", "C", "C", "C", "C", "C", "C", "C", "C", "Si", "Si", "Si", "Si", "Si", "Si", "Si", "Si", "C", "C", "C", "C", "C", "C", "C", "C", "Si", "Si", "Si", "Si", "Si", "Si", "Si", "Si", "C", "C", "C", "C", "C", "C", "C", "C", "Si", "Si", "Si", "Si", "Si", "Si", "Si", "Si", "C", "C", "C", "C", "C", "C", "C", "C", "Si", "Si", "Si", "Si", "Si", "Si", "Si", "Si", "C", "C", "C", "C", "C", "C", "C", "C", "Si", "Si", "Si", "Si", "Si", "Si", "Si", "Si", "Co", "Al", "Co", "Al", "Co", "Al", "Al", "Al", "Co", "Co", "Co", "Si", "Co", "Co", "Co", "Co", "Co", "Co", "Al", "Al", "Al", "Al", "Al", "Al", "Al", "Al", "Al", "Al", "Al", "Al", "Co", "Co", "Co", "Co", "Co", "Co", "Al", "Al", "Al", "Al", "Al", "Al", "Co", "Co", "Co", "Co", "Co", "Co", "Al", "Al", "Al", "Al", "Al", "Al", "Co", "Co", "Co", "Co", "Co", "Co"], "cartesian_positions_angstrom": [[-10.003, 4.472, -13.467], [-1.813, 4.476, -13.443], [-5.893, 4.477, -13.439], [-1.808, 1.814, -13.437], [-10.0, 1.808, -13.466], [-5.887, 1.812, -13.445], [-12.058, 0.489, -13.476], [-12.058, 3.13, -13.476], [-7.947, 3.153, -13.479], [-3.85, 3.146, -13.412], [-7.946, 0.467, -13.48], [-3.849, 0.482, -13.413], [-12.096, 4.472, -11.586], [-7.899, 1.809, -11.595], [-3.884, 1.816, -11.364], [-7.977, 4.472, -11.44], [-3.814, 4.479, -11.363], [-12.021, 1.809, -11.434], [-1.835, 0.518, -11.329], [-10.0, 0.469, -11.354], [-1.839, 3.114, -11.313], [-9.997, 3.132, -11.354], [-5.86, 3.183, -11.328], [-5.855, 0.449, -11.311], [-1.267, 4.498, -9.659], [-10.701, 4.452, -9.688], [-6.434, 1.834, -9.66], [-9.282, 1.787, -9.69], [-1.778, 1.818, -9.475], [-5.926, 4.483, -9.47], [-4.7, 4.432, -7.926], [-7.557, 4.447, -7.923], [-2.992, 1.769, -7.926], [-9.255, 1.77, -7.845], [-6.163, 1.798, -7.818], [-1.528, 4.463, -7.818], [-10.736, 4.437, -7.845], [-0.132, 1.785, -7.921], [-3.106, 3.551, -7.328], [-9.149, 3.574, -7.296], [-4.585, 0.886, -7.329], [-7.685, 0.858, -7.237], [-12.308, 3.524, -7.24], [-10.844, 0.914, -7.295], [-1.539, 0.885, -7.125], [-6.15, 3.546, -7.124], [-12.298, 3.547, -5.345], [-1.543, 0.883, -5.283], [-9.205, 3.562, -5.379], [-10.788, 0.898, -5.377], [-6.147, 3.545, -5.282], [-7.695, 0.881, -5.343], [-3.088, 3.556, -5.392], [-4.602, 0.892, -5.392], [-10.759, 4.446, -4.739], [-12.301, 1.779, -4.708], [-7.692, 4.44, -4.707], [-9.234, 1.781, -4.74], [-4.602, 4.447, -4.725], [-6.146, 1.762, -4.719], [-1.543, 4.428, -4.72], [-3.088, 1.785, -4.726], [-10.765, 4.44, -2.836], [-12.303, 1.776, -2.836], [-7.69, 4.44, -2.836], [-9.227, 1.776, -2.836], [-4.614, 4.44, -2.836], [-6.152, 1.776, -2.836], [-1.538, 4.44, -2.836], [-3.076, 1.776, -2.836], [-9.227, 5.327, -2.205], [-10.765, 2.664, -2.205], [-6.152, 5.327, -2.205], [-7.69, 2.664, -2.205], [-3.076, 5.327, -2.205], [-4.614, 2.664, -2.205], [0.0, 0.0, -2.205], [-1.538, 2.664, -2.205], [-9.227, 5.327, -0.312], [-10.765, 2.664, -0.312], [-6.152, 5.327, -0.312], [-7.69, 2.664, -0.312], [-3.076, 5.327, -0.312], [-4.614, 2.664, -0.312], [0.0, 0.0, -0.312], [-1.538, 2.664, -0.312], [-10.765, 4.44, 0.312], [-12.303, 1.776, 0.312], [-7.69, 4.44, 0.312], [-9.227, 1.776, 0.312], [-4.614, 4.44, 0.312], [-6.152, 1.776, 0.312], [-1.538, 4.44, 0.312], [-3.076, 1.776, 0.312], [-10.765, 4.44, 2.199], [-12.303, 1.776, 2.199], [-7.69, 4.44, 2.199], [-9.227, 1.776, 2.199], [-4.614, 4.44, 2.199], [-6.152, 1.776, 2.199], [-1.538, 4.44, 2.199], [-3.076, 1.776, 2.199], [-12.303, 3.552, 2.83], [-1.538, 0.888, 2.83], [-9.227, 3.552, 2.83], [-10.765, 0.888, 2.83], [-6.152, 3.552, 2.83], [-7.69, 0.888, 2.83], [-3.076, 3.552, 2.83], [-4.614, 0.888, 2.83], [-12.305, 3.551, 4.722], [-1.538, 0.887, 4.721], [-9.227, 3.552, 4.716], [-10.762, 0.888, 4.724], [-6.149, 3.551, 4.722], [-7.691, 0.887, 4.723], [-3.074, 3.552, 4.728], [-4.613, 0.888, 4.721], [-10.766, 4.436, 5.346], [-12.302, 1.774, 5.348], [-7.687, 4.435, 5.346], [-9.226, 1.783, 5.351], [-4.612, 4.443, 5.354], [-6.152, 1.774, 5.348], [-1.537, 4.443, 5.355], [-3.075, 1.772, 5.352], [-1.532, 4.444, 7.246], [-12.304, 1.775, 7.234], [-10.767, 4.429, 7.227], [-9.226, 1.787, 7.238], [-3.076, 1.767, 7.238], [-7.687, 4.43, 7.227], [-6.148, 1.771, 7.233], [-4.614, 4.449, 7.245], [-12.289, 0.001, 7.873], [-7.677, 2.657, 7.883], [-4.612, 2.669, 7.851], [-9.226, 5.331, 7.826], [-3.072, 5.32, 7.9], [-1.541, 2.665, 7.858], [-10.772, 2.656, 7.887], [-6.165, 5.325, 7.877], [-12.269, -0.01, 9.772], [-7.67, 2.64, 9.796], [-4.6, 2.672, 9.725], [-9.225, 5.339, 9.679], [-3.072, 5.301, 9.828], [-1.557, 2.666, 9.738], [-10.777, 2.637, 9.804], [-6.184, 5.314, 9.782], [-6.078, 1.757, 10.423], [-10.687, 4.428, 10.364], [-1.475, 4.414, 10.485], [-9.218, 1.739, 10.5], [-3.088, 1.782, 10.359], [-12.372, 1.755, 10.439], [-4.665, 4.415, 10.494], [-7.772, 4.424, 10.381], [-1.06, 4.246, 12.737], [-7.072, 0.291, 12.713], [-9.164, 1.613, 12.751], [-11.212, 2.943, 12.668], [-5.022, 1.642, 12.647], [-3.01, 0.261, 12.635], [-11.249, 0.292, 12.72], [-7.111, 2.945, 12.686], [-9.155, 4.306, 12.588], [-4.968, 4.25, 12.749], [-0.991, 1.639, 12.67], [-3.01, 2.957, 12.833], [-3.014, 4.275, 14.755], [-7.119, 1.619, 14.76], [-11.221, 4.274, 14.733], [-11.204, 1.62, 14.756], [-3.009, 1.615, 14.702], [-7.101, 4.278, 14.744], [-13.261, 0.286, 14.689], [-9.162, 0.274, 14.692], [-5.063, 0.29, 14.691], [-9.161, 2.962, 14.676], [-13.252, 2.936, 14.723], [-5.072, 2.935, 14.726], [-7.112, 0.284, 16.754], [-3.011, 0.282, 16.747], [-11.21, 0.284, 16.74], [-7.112, 2.947, 16.758], [-3.011, 2.945, 16.742], [-11.21, 2.946, 16.746], [-5.062, 4.28, 16.753], [-13.262, 4.28, 16.743], [-9.16, 4.278, 16.734], [-5.058, 1.612, 16.746], [-13.267, 1.611, 16.739], [-9.16, 1.617, 16.749], [-5.062, 0.282, 18.775], [-13.261, 0.282, 18.761], [-9.157, 0.285, 18.77], [-5.063, 2.947, 18.774], [-13.26, 2.946, 18.759], [-9.157, 2.946, 18.77], [-3.011, 4.277, 18.763], [-11.206, 4.279, 18.759], [-7.112, 4.279, 18.782], [-3.012, 1.615, 18.76], [-11.21, 1.614, 18.762], [-7.107, 1.615, 18.784], [-3.008, 0.282, 20.776], [-11.205, 0.283, 20.78], [-7.108, 0.284, 20.816], [-3.009, 2.946, 20.783], [-11.206, 2.946, 20.774], [-7.108, 2.948, 20.815], [-13.259, 4.277, 20.778], [-9.154, 4.278, 20.8], [-5.061, 4.28, 20.803], [-13.261, 1.614, 20.778], [-9.154, 1.617, 20.801], [-5.059, 1.615, 20.803]]}}], "notes_on_the_results": {"notes": ["the search could add or remove atoms at the chemical potentials given, as if from a reservoir, and the interface energy includes what that gained; had the two crystals been their only source, with pure elements left over, the same cells would give 2.09 J/m², or less if those elements reacted in turn"]}, "run_times": ["structure search with the learned potential PET-MAD, 6 runs (107 to 272 atoms): 704 to 3,035 s each on 16 vCPUs (AMD EPYC).", "r²SCAN relaxation in our DFT code, 3 runs (200 to 272 atoms): 396 to 946 s each on 16 vCPUs (AMD EPYC).", "r²SCAN single point in our DFT code (272 atoms): 2,682 s on 16 vCPUs (AMD EPYC).", "r²SCAN single point in our DFT code, 2 runs (200 to 218 atoms): 210 to 350 s each on 16 vCPUs (AMD EPYC)."]}